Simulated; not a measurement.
{"series": "Cr on Al's site in different crystals, at a charge of 0, as a scatterer of heat", "what_changes": "the host, in order of its own conductivity", "about": "These values are gathered from the members' own records, and the series may have further members that aren't given here. A pair of members is compared in the methods that have both. The methods disagree on it if two put it in opposite orders, each by more than any stated margin, and it's otherwise too close to tell if one is within that margin. Signs are counted likewise. A percentage is null where the mean size is within the margin. Agreement between methods doesn't show that they're right.", "quantities": [{"quantity": "the thermal resistivity that 1e20 defects per cm³ add at 300 K, in m K/kW", "methods_and_checks": ["Each value is from VASP's force constants in that method, our T-matrix for one defect, and phono3py's Boltzmann equation, with our own sum over the three lowest branches. HSE06 and PBEsol take part of their force constants from r²SCAN, so the three aren't independent. Scattering by free carriers is left out, and for dopants that give them the measured added resistivity is typically four times r²SCAN's. For other impurities r²SCAN's is typically off by a factor of 1.6, either way. Both missed our pass mark of 1.5. Defects nearly always lower the conductivity, so the tally of signs says little here."], "members": [{"member": "Al2O3", "r²SCAN": 1.56, "HSE06": 1.43, "PBEsol": 1.65}, {"member": "AlN", "note": "It's rough in HSE06 and PBEsol, for a reason that its own record gives.", "r²SCAN": 4.23, "HSE06": 4.37, "PBEsol": 5.39}], "agreement": {"all methods": {"on_each_member's_sign": {"agree": 2, "disagree": 0}, "on_each_pair's_order": {"agree": 1, "disagree": 0}}, "HSE06 against r²SCAN": {"on_each_member's_sign": {"agree": 2, "disagree": 0}, "on_each_pair's_order": {"agree": 1, "disagree": 0}, "mean_difference": 0.005, "mean_absolute_difference_as_percent_of_the_mean_size": 4.7, "mean_absolute_difference_in_changes_between_members_as_percent_of_their_mean_size": 10.1}, "PBEsol against r²SCAN": {"on_each_member's_sign": {"agree": 2, "disagree": 0}, "on_each_pair's_order": {"agree": 1, "disagree": 0}, "mean_difference": 0.625, "mean_absolute_difference_as_percent_of_the_mean_size": 21.6, "mean_absolute_difference_in_changes_between_members_as_percent_of_their_mean_size": 40.1}}}, {"quantity": "the fall in the conductivity, as a mean over directions, at 300 K with 1e20 defects per cm³, in per cent", "methods_and_checks": ["Each value is from VASP's force constants in that method, our T-matrix for one defect, and phono3py's Boltzmann equation, with our own sum over the three lowest branches. HSE06 and PBEsol take part of their force constants from r²SCAN, so the three aren't independent. Scattering by free carriers is left out, and for dopants that give them the measured added resistivity is typically four times r²SCAN's. For other impurities r²SCAN's is typically off by a factor of 1.6, either way. Both missed our pass mark of 1.5. Defects nearly always lower the conductivity, so the tally of signs says little here."], "members": [{"member": "Al2O3", "r²SCAN": 5.7, "HSE06": 5.0, "PBEsol": 5.6}, {"member": "AlN", "note": "It's rough in HSE06 and PBEsol, for a reason that its own record gives.", "r²SCAN": 58.9, "HSE06": 59.3, "PBEsol": 62.4}], "agreement": {"margin": 1.0, "all methods": {"on_each_member's_sign": {"agree": 2, "disagree": 0}, "on_each_pair's_order": {"agree": 1, "disagree": 0}}, "HSE06 against r²SCAN": {"on_each_member's_sign": {"agree": 2, "disagree": 0}, "on_each_pair's_order": {"agree": 1, "disagree": 0}, "mean_difference": -0.15, "mean_absolute_difference_as_percent_of_the_mean_size": 1.7, "mean_absolute_difference_in_changes_between_members_as_percent_of_their_mean_size": 2.1}, "PBEsol against r²SCAN": {"on_each_member's_sign": {"agree": 2, "disagree": 0}, "on_each_pair's_order": {"agree": 1, "disagree": 0}, "mean_difference": 1.7, "mean_absolute_difference_as_percent_of_the_mean_size": 5.6, "mean_absolute_difference_in_changes_between_members_as_percent_of_their_mean_size": 6.8}}}, {"quantity": "the guest's mean stiffness against being moved alone, as a change in per cent from that of the atom that it replaces", "methods_and_checks": ["Each value is from VASP's force constants in that method, our T-matrix for one defect, and phono3py's Boltzmann equation, with our own sum over the three lowest branches. HSE06 and PBEsol take part of their force constants from r²SCAN, so the three aren't independent. Scattering by free carriers is left out, and for dopants that give them the measured added resistivity is typically four times r²SCAN's. For other impurities r²SCAN's is typically off by a factor of 1.6, either way. Both missed our pass mark of 1.5."], "members": [{"member": "Al2O3", "r²SCAN": 34.0, "HSE06": 37.0, "PBEsol": 33.0}, {"member": "AlN", "note": "It's rough in HSE06 and PBEsol, for a reason that its own record gives.", "r²SCAN": -15.0, "HSE06": -14.0, "PBEsol": -20.0}], "agreement": {"margin": 2.0, "all methods": {"on_each_member's_sign": {"agree": 2, "disagree": 0}, "on_each_pair's_order": {"agree": 1, "disagree": 0}}, "HSE06 against r²SCAN": {"on_each_member's_sign": {"agree": 2, "disagree": 0}, "on_each_pair's_order": {"agree": 1, "disagree": 0}, "mean_difference": 2.0, "mean_absolute_difference_as_percent_of_the_mean_size": 8.2, "mean_absolute_difference_in_changes_between_members_as_percent_of_their_mean_size": 4.1}, "PBEsol against r²SCAN": {"on_each_member's_sign": {"agree": 2, "disagree": 0}, "on_each_pair's_order": {"agree": 1, "disagree": 0}, "mean_difference": -3.0, "mean_absolute_difference_as_percent_of_the_mean_size": 12.2, "mean_absolute_difference_in_changes_between_members_as_percent_of_their_mean_size": 8.2}}}]}